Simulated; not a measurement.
{"formula": "LiNb3O8", "space_group": "Cmcm", "property": "relaxed structure and formation energy", "method": {"name": "r²SCAN", "program": "dft", "known_error": "On oxides and halides in our tests, it missed measured formation enthalpies by 0.07 eV per atom and volumes by 1% on average. Its competing phases and elements may have used one too. Put on one zero, their energies agreed within 0.13 meV per atom in nine of ten, but about one magnetic run in fifty ended in another state."}, "notes": ["A learned potential took the relaxation's first steps, and DFT finished it. No distortion of lower symmetry was looked for, except any that an order of spins or orbitals brings, so the crystal may be unstable against one.", "The hull is built from a list of measured and predicted phases of these elements, in the same method. Most of those were relaxed by a learned potential and then loosely by DFT, which in a few left the potential's cell as it was.", "In our tests the cohesive energies of 22 transition metals missed by 0.4 eV per atom on average, and a compound carries its elements' errors in proportion.", "A label such as Nb1 counts that element's sites, in the structure's order.", "The formation energy is relative to bcc Li, bcc Nb and O₂ molecules.", "In a wide-gap oxide of Ti, V, Nb, Ta, Mo or W, the gap in r²SCAN is typically 0 to 15% below the measured edge of absorption, by our tests."], "caution": "Some of these results are doubtful; see the notes after them.", "structure": {"cell": {"a": 3.804, "b": 20.675, "c": 8.832}, "sites": [["Li", "4c", 0, 0.0139, 0.25], ["Nb", "4c", 0, 0.2596, 0.25], ["Nb", "8f", 0, 0.1274, 0.5562], ["O", "4c", 0, 0.788, 0.25], ["O", "4c", 0, 0.9208, 0.25], ["O", "8f", 0, 0.0645, 0.0746], ["O", "8f", 0, 0.2039, 0.0919], ["O", "8f", 0, 0.3469, 0.0909]], "relaxed_in": "r²SCAN", "before_relaxation": {"source": "a guess, made by putting other elements into another crystal's structure, and relaxing or resizing it with learned potentials", "space_group": "Cmcm", "cell": {"a": 3.794, "b": 20.83, "c": 8.765}, "sites": [["Li", "4c", 0, 0.0125, 0.25], ["Nb", "4c", 0, 0.2599, 0.25], ["Nb", "8f", 0, 0.1274, 0.555], ["O", "4c", 0, 0.7883, 0.25], ["O", "4c", 0, 0.9205, 0.25], ["O", "8f", 0, 0.065, 0.077], ["O", "8f", 0, 0.2044, 0.0915], ["O", "8f", 0, 0.3469, 0.0902]]}}, "values": {"formation_energy_eV_per_atom": -2.829, "energy_above_hull_meV_per_atom": 36, "cohesive_energy_eV_per_atom": 6.46, "band_gap_eV": 3.14, "gap_is_direct": false, "least_direct_gap_eV": 3.19, "density_g_per_cm3": 3.96, "volume_Å3_per_atom": 14.47, "magnetic_order": "none", "dimensions_of_bonding": 3, "is_polar": false, "nearest_neighbours_Å": {"Nb–O": 1.74, "Li–O": 1.87}, "neighbours": {"Li": "3 O (2 at 1.87 and 1 at 1.92 Å) [LiO₃ trigonal plane]", "Nb1": "6 O (2 at 1.81, 2 at 1.99 and 2 at 2.29 Å) [NbO₆ octahedron, uneven bonds, angles 76 to 101°]", "Nb2": "6 O (1 at 1.74, 4 at 1.98 to 2.05 and 1 at 2.45 Å) [NbO₆ octahedron, uneven bonds, angles 73 to 108°]", "O1": "4 Nb (2 at 1.99 and 2 at 2.45 Å, the nearest two 146° apart)", "O2": "1 Li at 1.92 Å and 2 Nb at 1.98 Å", "O3": "1 Nb at 1.74 Å and 1 Li at 1.87 Å", "O4": "2 Nb at 1.81 and 2.05 Å (169° apart)", "O5": "3 Nb (2 at 2.00 and 1 at 2.29 Å, the nearest two 144° apart)"}, "shortest_distances_of_other_pairs_Å": {"Li–Nb": 3.38, "Nb–Nb": 3.42, "Li–Li": 3.8}, "lowest_mixture_of_other_formulas": [{"formula": "Nb2O5", "space_group": "C2/c", "share_of_atoms": 0.583, "formation_energy_eV_per_atom": -2.889, "structure_is_from": "the Materials Project"}, {"formula": "LiNbO3", "space_group": "R3c", "share_of_atoms": 0.417, "formation_energy_eV_per_atom": -2.797, "structure_is_from": "the Materials Project"}], "energy_above_that_mixture_meV_per_atom": 22}, "measured": ["Measured on LiNb3O8 (P21/c): band gap 3.71 eV (powder, diffuse reflectance).", "Measured on LiNb3O8 (P21/c): band gap 3.89 eV (powder, optical absorption edge).", "Measured on LiNb3O8 (P21/c): volume 11.39 Å³/atom (diffraction).", "Measured on LiNb3O8 (P21/c): volume 11.40 Å³/atom (diffraction)."], "notes_on_the_results": {"notes": ["In a separate calculation of its elastic constants at 0 K, a strain lowered the structure's energy, so it came out mechanically unstable. These values are for it undistorted.", "The crystal lies 36 meV per atom above another structure of this formula, a measured one (COD 9015591) in space group P2_1/c. That structure has a formation energy of −2.864 eV per atom and 11.5 Å³ per atom, and is listed with 48 atoms in its primitive cell. On its own mesh of k-points, that structure's gap is 3.6 eV in r²SCAN.", "The relaxed crystal is itself among the listed phases, one built by analogy with a form of KNb₃O₈.", "No moments survive from a start with parallel spins.", "The band gap is indirect, from the zone-boundary point k = (0.5, 0.5, 0.5) to Γ. The least direct gap lies at Γ. Here k is in the reciprocal axes of the conventional cell."]}, "run_times": {"relaxation_and_ground_state": ["The learned potential PET-MAD, first guess at the structure, which DFT may not use (24 atoms): 13 s on 4 vCPUs (Intel Xeon).", "r²SCAN single point (24 atoms, 36 k-points, spin-polarised): 20 s on 4 vCPUs (AMD EPYC).", "r²SCAN single point (24 atoms, 120 k-points): 8 s on 16 vCPUs (AMD EPYC).", "r²SCAN relaxation (24 atoms, 36 k-points, 8 steps): 10 s on 16 vCPUs (AMD EPYC).", "r²SCAN single point with band energies (24 atoms, 36 k-points, bands at 55 k-points): 9 s on 16 vCPUs (AMD EPYC).", "r²SCAN single point with band energies (24 atoms, 36 k-points, bands at 15 k-points): 15 s on 4 vCPUs (AMD EPYC).", "Together these used 10 vCPU-minutes."]}}